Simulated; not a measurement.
{"formula": "BaAu2Se2", "space_group": "I4_1/amd", "property": "spin–orbit splittings at the band edges", "method": {"name": "r²SCAN with spin–orbit coupling", "program": "dft", "known_error": "In our tests on 11 semiconductors with no atom heavier than tellurium, r²SCAN's split-off energies were typically 5% under the measured ones (in Carrier and Wei, arXiv:cond-mat/0403409), while its gaps are usually too narrow, and its spin splittings have had only one test against measurement (Sakano et al., arXiv:1205.3005)."}, "notes": ["The bands, and so the gap, were made self-consistent with spin–orbit coupling, with no atom moved.", "The crystal has an inversion, which with time reversal keeps every level twofold, so no band's spins are split.", "Coordinates of k are in the reciprocal axes of the conventional cell.", "The remaining notes are on the crystal's structure and ground state.", "The gap in r²SCAN+rVV10 is typically 20 to 30% too narrow, by our tests."], "values": {"r²SCAN_gap_without_the_coupling_eV": 1.67, "r²SCAN_gap_with_the_coupling_eV": 1.59, "valence_top_at": "zone-boundary point k = (0, 0, 1)", "conduction_bottom_at": "zone-boundary point k = (0, 0, 1)", "valence_spin_splitting_meV": 0, "valence_spin_splitting_coefficient_α_eV_Å": 0, "conduction_spin_splitting_meV": 0, "conduction_spin_splitting_coefficient_α_eV_Å": 0}, "structure": {"origin_choice": 2, "cell": {"a": 6.562, "c": 13.436}, "sites": [["Ba", "4a", 0, 0.75, 0.125], ["Au", "8d", 0, 0, 0.5], ["Se", "8e", 0, 0.25, 0.1169]], "relaxed_in": "r²SCAN+rVV10", "starting_structure": "a calculated one, made by putting other elements into a structure from the Materials Project or the Crystallography Open Database and relaxing it with the learned potential PET-OMat"}, "ground_state": {"method": "r²SCAN+rVV10", "program": "dft", "energy_above_hull_meV_per_atom": 22, "magnetic_order": "none"}, "notes_on_the_results": {"notes": ["Without the coupling, neither edge is a threefold level that lies clear of the other bands, so no split-off energy is given."]}, "run_times": {"this_property": ["r²SCAN single point, 2 runs (10 atoms): 8 s (32 k-points) and 13 s (147 k-points) on 4 vCPUs (AMD EPYC).", "r²SCAN single point with band energies, 2 runs (10 atoms, 32 k-points): 6 s (bands at 3 k-points) and 15 s (bands at 40 k-points) on 4 vCPUs (AMD EPYC).", "r²SCAN+SOC single point with band energies (10 atoms, 32 k-points, with a search for the band edges over many further k-points): 15 s on 16 vCPUs (AMD EPYC).", "Together these used 6.8 vCPU-minutes."]}}